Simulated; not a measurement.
{"formula": "TlMnPuSe3", "space_group": "Cmcm", "property": "band gap", "method": {"name": "HSE06, without phonons or spin–orbit coupling", "program": "dft", "known_error": "We have no test on such magnets, and in our tests on four magnetic dioxides of actinides HSE06 missed the measured gap by 0.3 eV on average."}, "notes": ["Whether the gap is direct is judged in the zone of the magnetic cell, which is twice as large as the crystal's primitive cell and folds its bands.", "Spin–orbit coupling, which is left out, splits a partly filled f shell, and may change this gap markedly.", "The remaining notes are on the crystal's structure and ground state.", "A partly filled 5f shell has several states in r²SCAN, and a calculation can end in one that is up to 0.1 eV per atom above the lowest, with another gap and another ranking of the magnetic orders.", "r²SCAN puts the filled 5f levels of plutonium too high and the empty ones too low, so the real gap may be much wider than r²SCAN's.", "r²SCAN+rVV10 can choose the wrong magnetic order, or give one to a crystal that really has none."], "caution": "The crystal's structure or ground state is in some doubt; see the notes after the results.", "values": {"band_gap_eV": 2.37, "gap_type": "indirect", "least_direct_gap_eV": 2.5, "band_gap_with_spin_orbit_eV": null}, "structure": {"cell": {"a": 4.234, "b": 14.047, "c": 11.249}, "sites": [["Tl", "4c", 0, 0.2511, 0.25], ["Mn", "4c", 0, 0.5398, 0.25], ["Pu", "4a", 0, 0, 0], ["Se", "4c", 0, 0.9369, 0.25], ["Se", "8f", 0, 0.3663, 0.5631]], "relaxed_in": "r²SCAN+rVV10", "starting_structure": "a calculated one from the Alexandria database"}, "ground_state": {"method": "r²SCAN+rVV10", "program": "dft", "energy_above_hull_meV_per_atom": 34, "band_gap_eV": 0.74, "band_gap_with_spin_orbit_eV": 0.6, "magnetic_order": "antiferromagnetic"}, "notes_on_the_results": {"notes": ["HSE06 with spin–orbit coupling isn't set up here for magnets. The change that the coupling makes in r²SCAN+rVV10 would leave a gap of 2.23 eV, but what it does to this partly filled shell there needn't hold in HSE06.", "The remaining notes are on the crystal's structure and ground state.", "The ground state's moments on plutonium are the spins alone, without the orbital moments that spin–orbit coupling brings. The real moments on plutonium, and their order, may be quite different, or they may vanish.", "In its magnetic order, a distortion shifts atoms by up to 0.01 Å, which is averaged out in the structure that is given.", "The ground state's band edges weren't searched for again with spin–orbit coupling, so its gap with that may be too wide."]}, "run_times": {"this_property": ["HSE06 single point with band energies, 2 runs (24 atoms, 12 k-points, bands at 7 k-points, spin-polarised): 44 to 76 min each on 32 vCPUs (Intel Xeon).", "PBEsol+U single point, 2 runs (24 atoms, 4 k-points, spin-polarised): 42 s to 9.1 min each on 4 vCPUs (Intel Xeon).", "PBEsol+U search for the lowest filling of the orbitals (24 atoms, 4 k-points, spin-polarised, light settings): 15 min on 4 vCPUs (Intel Xeon).", "Together these used 65 vCPU-hours."]}}